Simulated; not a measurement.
{"formula": "Fr2AmCl8", "space_group": "C2/m", "property": "refractive index and optical absorption", "method": {"name": "r²SCAN+rVV10 by independent particles, moved to HSE06's gap, without excitons, local fields, phonons or spin–orbit coupling", "program": "dft", "known_error": "We have no test on magnets, and in our tests on 54 other crystals with direct gaps over 1.2 eV, it missed the refractive index measured below the gap by 3% on average."}, "notes": ["Spin–orbit coupling, which is left out, splits a partly filled f shell, and may change the gap and this spectrum markedly.", "The onsets share the error of HSE06's gap. We have no test on such magnets, and in our tests on four magnetic dioxides of actinides HSE06 missed the measured gap by 0.3 eV on average.", "The remaining notes are on the crystal's structure and ground state.", "Nearly all the compounds of Am and Fr from which the hull is built are copies of like elements' compounds, so a missing competing phase is likelier than usual.", "A partly filled 5f shell has several states in r²SCAN, and a calculation can end in one that is up to 0.1 eV per atom above the lowest, with another gap and another ranking of the magnetic orders. In our tests against measurement, r²SCAN bound trivalent americium too weakly, by about 0.8 eV for each Am atom, and tetravalent by 0.4. So it can make americium divalent where it really isn't.", "The ground state's moments on americium are the spins alone, without the orbital moments that spin–orbit coupling brings. In trivalent americium, the usual kind, the orbital moment cancels the spin, so americium may really have no moment.", "r²SCAN puts the filled 5f levels of americium too high and the empty ones too low, so the real gap may be much wider than r²SCAN's, as it was by 1.5 to 2 eV in our tests of three dioxides.", "r²SCAN+rVV10 can choose the wrong magnetic order, or give one to a crystal that really has none."], "caution": "The crystal's structure or ground state is in some doubt; see the notes after the results.", "values": {"refractive_index_at_long_wavelengths": 1.81, "electronic_permittivity": 3.3, "refractive_index_at_589_nm": 2.0, "refractive_index_at_589_nm_by_polarisation": {"at 31° from b": 1.85, "at 32° from c": 1.87, "at 34° from a": 2.29}, "birefringence_at_long_wavelengths": 0.177, "birefringence_at_589_nm": 0.435, "abbe_number": null, "onset_of_direct_absorption_at_1_per_μm_eV": 2.13, "onset_above_band_gap_eV": 0.04, "onset_of_direct_absorption_at_10_per_μm_eV": 3.33, "direct_absorption_at_589_nm_per_μm": 0, "efficiency_of_an_ideal_solar_cell_0.5_μm_thick_by_direct_absorption_percent": 16.1}, "structure": {"cell": {"a": 13.038, "b": 7.184, "c": 8.965, "beta": 114.42}, "sites": [["Fr", "4i", 0.267, 0, 0.7343], ["Am", "2a", 0, 0, 0], ["Cl", "4i", 0.1721, 0, 0.2962], ["Cl", "4i", 0.4139, 0, 0.4507], ["Cl", "8j", 0.0879, 0.2523, 0.8884]], "relaxed_in": "r²SCAN+rVV10", "starting_structure": "a guess, made by putting other elements into another crystal's structure, with its cell estimated from like compounds, by learned potentials and a fit to DFT's volumes"}, "ground_state": {"method": "r²SCAN+rVV10", "program": "dft", "energy_above_hull_meV_per_atom": 36, "magnetic_order": "antiferromagnetic", "kind_of_order_is_decided_in_this_method": false}, "notes_on_the_results": {"notes": ["Every transition is moved up by 1.17 eV, which makes the least direct gap 2.11 eV, as in HSE06. The band gap in HSE06 is 2.08 eV, and without phonons nothing is absorbed between the two.", "The transition across r²SCAN+rVV10's least direct gap is forbidden or nearly so: its Kane energy 2|p|²/m is under 0.01 eV. The first transition at that point whose mean Kane energy is 1 eV or more lies 1.98 eV higher.", "Some polarisation reaches 1 per μm at 2.11 eV, and at 2.44 eV all of them do, a spread of 0.33 eV. The first polarisation lies at 43° from a and the last at 45° from b, 90° apart. In between, the strongest absorption falls back to 0.00 per μm, at 2.34 eV.", "Up to 9 eV, the mean ε₂, smoothed by 0.1 eV, has 6 peaks, of which the lowest in energy and the most prominent are 0.85 at 2.7 eV, 1.7 at 4.2 eV, 2.6 at 4.9 eV and 2.5 at 7.1 eV.", "The mean index rises by 0.1470 from 656 to 486 nm, for an Abbe number of 6.9, which doesn't count, since the crystal absorbs at or near those wavelengths.", "The mean indices, the absorption, its onsets and the efficiency are from n and k averaged over the three principal polarisations, whose permittivities are the eigenvalues of the complex tensor. The electronic permittivity is the mean of those eigenvalues in the static limit, and so needn't be the mean index squared.", "Sunlight (AM1.5G) offers 12.8 mA/cm² above the band gap of 2.08 eV, of which a film 500 nm thick on a mirror, with no reflection at its front, absorbs 9.8. With only the radiative loss of a perfect absorber with that gap, a film's efficiency would be 16.1%. That is as uncertain as the absorption near the edge.", "The shift exceeds the gap that it corrects, so the strength of the absorption near the edge is uncertain. Where that absorption is strong, the index is uncertain too, even at long wavelengths. In a magnet one shift for all transitions is crude, and those within an ion's own shell, which colour many such crystals, are missing. Local fields, which are strong in a molecule or a molecular ion, would lower the index most along its bonds, and can halve the birefringence. With Am, spin–orbit coupling could lower the edge by anything from almost nothing to about 1.2 eV, and no value from this spectrum is corrected for that. If p, d or f levels of Am form a band edge, spin–orbit coupling mixes them, which can brighten a weak or forbidden transition, though not one that parity forbids, and can shrink the spread between polarisations. r²SCAN+rVV10 misplaces the f levels of Am, so the transitions from or to them are unreliable.", "The remaining notes are on the crystal's structure and ground state.", "The magnetic order is undecided, since the lowest states are too close to rank with confidence. The spins lie 7.2 Å or more apart and hardly couple, so they would be paramagnetic at all but the lowest temperatures.", "The gap depends on the order: in r²SCAN+rVV10 and on the same k-points, another state, with a net moment of 5.0 μB per formula unit, has a gap that is 0.08 eV narrower.", "The search for the band edges with spin–orbit coupling has an SCF of its own, which ended 74 meV per atom below a first run's. So the values with the coupling are the search's."]}, "run_times": {"this_property": ["HSE06 single point with band energies, 2 runs (22 atoms, 8 k-points, bands at 3 k-points, spin-polarised): 6.9 to 16 min each on 32 vCPUs.", "PBEsol+U single point, 2 runs (22 atoms, 4 k-points, spin-polarised): 41 to 78 s each on 4 vCPUs (Intel Xeon).", "PBEsol+U search for the lowest filling of the orbitals (22 atoms, 4 k-points, spin-polarised, light settings): 3.2 min on 4 vCPUs (Intel Xeon).", "r²SCAN+rVV10 single point with independent-particle optics, 2 runs (22 atoms, 64 k-points, spin-polarised): 4.2 min (1 k-point for the optics, 61 empty bands) and 63 min (154 empty bands, k·p interpolation between the k-points) on 16 vCPUs (Intel Xeon).", "r²SCAN+rVV10 single point with independent-particle optics (22 atoms, 64 k-points, 154 empty bands, k·p interpolation between the k-points, spin-polarised): 32 min on 32 vCPUs (Intel Xeon).", "Together these used 48 vCPU-hours."]}}